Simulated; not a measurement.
{"title": "A matched pair for the selective deposition of Mo: Mo(cht)(CO)₃, with aniline as the inhibitor, on W(110) and on Si₃N₄", "precursor": "Mo(cht)(CO)₃ [tricarbonyl(cycloheptatriene)molybdenum]", "inhibitor": "aniline", "co-reactant": "H₂ [hydrogen]", "series": ["Selective deposition: each precursor, after aniline, on two surfaces. The first is bare W(110), and the second is amorphous Si₃N₄ with 4.3 NH₂ and 4.3 NH per nm²", "Selective deposition: Mo(cht)(CO)₃ [tricarbonyl(cycloheptatriene)molybdenum], after each inhibitor, on two surfaces. The first is bare W(110), and the second is amorphous Si₃N₄ with 4.3 NH₂ and 4.3 NH per nm²"], "method": "Plane-wave PAW DFT, on periodic slabs. Learned potentials quenched any glass and proposed the poses and paths, and r²SCAN+rVV10 refined the lowest, so it gives the structures, bond lengths and charges. The other functionals' energies are single points on those structures, with hybrids only where the slab has a gap. A lower pose or path may exist, and only a few sorts of first reaction were searched. On a layer those were up to three sorts at what is left of the surface, and one attack on the inhibitor.", "known_errors": "Such calculations failed our test of whether they predict a measured selectivity. A kinetic rule, which we fixed beforehand, turned their energies into a call of growth on one surface, on the other, or with no selectivity. It was right for 22 of 50 published cases (44%), where always saying “no selectivity” is right for 25. Of the 25 selective cases it got 6 and had 3 backwards, and it called 9 of the other 25 selective. Where all the functionals agreed it was right for 19 of 38. On 24 further cases it got 11, as does that same guess. This tests the slabs, the energies and that rule together, and says nothing of any one energy's accuracy. The simpler comparisons of rates that are given here weren't tested themselves, and neither they nor the methods' agreement should be read as a forecast of whether or where a film grows. Each surface is one small, ideal patch, which is taken to stay as it is. A rate is that of the most reactive site that was found, however scarce, so a face with few such sites can seem as reactive as one with many. Steps, grain boundaries, dirt, later reactions, the precursor's decomposition in the gas and the growth of nuclei are left out, so a ratio of first steps' rates isn't a film's selectivity. This method's transition states missed our check against measurements: r²SCAN+rVV10 put 18 of 19, mostly of small molecules on silicon and metals, lower against the gas than experiments do, and was off by 0.38 eV on average (76% of their mean size, or 3.7 decades in a rate at 250 °C), and rev-vdW-DF2 by 0.30 eV (59%). A second check judged r²SCAN+rVV10's mean errors by pass marks that we fixed beforehand. Its measurements are mostly of small molecules, and its desorptions mostly of weakly bound ones, near 200 K. The 55 free-energy barriers to desorption from metals were 22% off, mostly too high, which passes, but is no better than guessing one value for all (rev-vdW-DF2 was 30% off, mostly too low, and misses). Without Au and Ag r²SCAN+rVV10's error is 32%, which would miss. The 31 on bare oxides and graphite were 18% off, which passes (rev-vdW-DF2 was 29% off, and misses). The 20 prefactors of desorption were 1.5 decades off, mostly too high, which only just passes, but is no better than guessing one value for all. The 16 free-energy barriers to a first reaction on metals were 26% off, mostly too low, which misses (rev-vdW-DF2 was 26% off, mostly too low, and misses). The 14 free-energy barriers to a layer's decomposition on metals were 51% off, mostly too high, which misses, and is no better than guessing one value for all (rev-vdW-DF2 was 50% off, and misses). The worst was four times too high, in a perfect layer that left its fragments no free site, and 3 more layers gave no value. The 10 chances that a precursor reacts at a collision were 4.2 decades off, too high in 8, which misses, and is no better than guessing one value for all (rev-vdW-DF2 was 4.0 decades off, too high in 8, and misses). About half of those references are our estimates from the dose that saturates a face, whereas the calculation is for its best site. The 12 chances that H₂ or CH₄ reacts at a collision with a metal were 1.6 decades off, too high in 12, which passes (rev-vdW-DF2 was 1.0 decades off, too high in 10, and passes). The 43 full layers' densities were 27% off, which misses. On metals the outcome was right for 42 of 43 molecules that react on heating, and 18 of 27 that leave whole, which misses. Another 5 of its slowest cases hadn't ended. No rate was checked for a precursor of Mo, Ru or Hf, on a native oxide, or for any precursor on a layer. The Si₃N₄ slab isn't in its lowest form. The values here count from the slab as it was prepared, unless they say otherwise.", "definitions": "Energies are electronic ones, in eV, with no zero-point term. A binding energy, a top and a reaction energy count from the surface and the molecule apart, and are negative where they lie lower. A reaction's top is its highest saddle, or what stands in for one, and its products may lie higher still. Its barrier is that top above the whole molecule's bound state, as it's given. No barrier was searched between that state and the gas or a path's start, so the desorption barrier is taken as the binding's size. A reaction's values are those of the site where its path was followed, and its product may lie lower at another. A table of the fastest reaction's rates takes each method's own fastest at each temperature. But on a layer each reaction's way in from the gas was followed too, and gives the top where it's the harder step. A layer's loss counts from the intact layer, with any co-reactant apart. It's that of one of the better-held molecules, so a weaker one may go sooner, and the last ones later. A method that has no value for it is given r²SCAN+rVV10's in the fates. Those and the uptakes are a freshly dosed layer's, before any co-reactant. A star marks what is bound to the surface, and ·H a molecule or ligand that has taken up a hydrogen.", "rates": {"about": "Rates are by transition-state theory, from each named method's energies on r²SCAN+rVV10's structures, with a value for each temperature. The spread is the range of the methods' logarithms. rev-vdW-DF2 and optB88-vdW are close kin, so their agreement shows little. Gases are ideal, with their translation, rigid rotation, symmetry number and spin. Calculated vibrations are r²SCAN+rVV10's harmonic ones, of the whole molecule and of the surface's light atoms that it engages. A small imaginary one counts as real, and any under 50 cm⁻¹ is raised to that. Estimated vibrations come from a rule of ours, which turns a gas's rigid motions into soft vibrations and is fitted to calculated ones, so their prefactors are only typical ones. On 919 calculated states, most of them outside that fit, it misses the free energy's thermal part by 12% on average (about 13-fold in a rate at 280 °C), and by far more with bulky ligands, so it's shifted to match a like calculated state where there is one. For a bulky precursor that is bonded or reacting on an insulator's layer, that shift instead comes from fits of ours to how tightly its structure is held, made on about 4,000 calculated states. With each face left out in turn, they miss those states' thermal part by 5% on average (about threefold in a rate at 250 °C). They're less sure in the most crowded states, and at a top that is no saddle. On a conductor's layer the same fits are used, and are less sure, since they were made on insulators. They're corrected there by half of their mean miss on the clean face, for that precursor or else for others. Every site is taken to cover 0.2 nm², to match the calculated one, to ignore its neighbours and to trap each molecule that strikes it while it's empty. Desorption follows from that by detailed balance. “At once” marks a constant over kT/h, about 10¹³ s⁻¹, where this theory fails and no spread is given. A reaction's rate is how fast an unreacted site is converted for good, if that were its only reaction. A product can fall back until its by-product leaves, or until a further step uses it up, which is assumed to take a second. Only the time that a site spends unreacted is counted, so a rate can exceed that step's. A layer's group that leaves as a molecule counts as lost only once it's in the gas. An H atom that splits off an arriving molecule on a metal is assumed not to return. The rate includes the wait for a molecule, so it can't exceed the collisions, and methods that all reach that limit may still differ on the barrier. Tunnelling, other conformers and a weakly bound molecule's free gliding are left out, so the spread isn't the whole error. These are single steps on an ideal face, and not rates of growth.", "celsius": [150, 250, 350], "pressures_Pa": {"precursor": 10, "inhibitor": 100, "co-reactant": 100}}, "surfaces": {"W(110)": {"is": "bare W(110)", "work_function_eV": {"r²SCAN+rVV10": 4.99}}, "Si₃N₄": {"is": "amorphous Si₃N₄ with 4.3 NH₂ and 4.3 NH per nm²", "note": "This is one patch of 1.2 nm² of one glass, whose sites differ from each other and from other patches'. Its top has tetrahedra that share an edge, which may be unusually reactive.", "slab's_band_edges_from_the_vacuum_eV": {"r²SCAN+rVV10": {"highest_filled": -4.53, "lowest_empty": -0.76}, "HSE06-D3(BJ)": {"highest_filled": -5.15, "lowest_empty": -0.75}}}}, "precursor_on_the_clean_surfaces": {"W(110)": {"cell": "1.13 nm², 64 atoms before the gas, 3×3 k-points and 540 eV", "doubts": ["Some of these results are doubtful; see the notes after them."], "whole_molecule": {"held_by": "4 bonds between its Mo and the face's W, 9 bonds between its C and the face's W and 3 bonds between its O and the face's W", "shortest_distances_Å": {"its Mo to the face's W": 2.71, "its C to the face's W": 2.13, "its O to the face's W": 2.07}, "its_most_stretched_bond": "Mo–C, by 55%", "bader_charge_of_the_bound_molecule_e": -2.95, "binding_energy_eV": {"r²SCAN+rVV10": -6.57, "rev-vdW-DF2": -5.75, "optB88-vdW": -5.32, "spread": "1.25 eV (19%)"}, "vibrations": "calculated", "desorption": {"log10_prefactor_per_second_at_250_C": 21.5, "log10_rate_constant_per_second": {"r²SCAN+rVV10": [-58.3, -43.1, -32.7], "rev-vdW-DF2": [-48.5, -35.1, -26.1], "optB88-vdW": [-43.4, -31.0, -22.6], "spread": [14.9, 12.1, 10.1]}}}, "fastest_reaction_by_r²SCAN+rVV10_at_250_C": {"equation": "Mo(cht)(CO)₃ → C₁₀H₇MoO₃* + H*, by C–H scission", "doubts": ["Some of these results are doubtful; see the notes after them."], "sort": "scission of one of its C–H bonds", "lengths_at_its_top_Å": {"C–H, parting": 1.54}, "bader_charge_of_the_gas's_atoms_at_its_end_e": -4.06, "reaction_energy_eV": {"r²SCAN+rVV10": -7.28, "rev-vdW-DF2": -6.3, "optB88-vdW": -5.76, "spread": "1.52 eV (21%)"}, "vibrations": "calculated", "log10_prefactor_per_second_at_250_C": 12.9, "notes_on_the_results": {"doubts": ["Its reaction energy is that of a lower form of the product, to which no way was calculated."]}}, "other_reactions": [{"equation": "Mo(cht)(CO)₃ → Mo(cht)(CO)₂* + CO*", "doubts": ["Some of these results are doubtful; see the notes after them."], "r²SCAN+rVV10": {"reaction_energy_eV": -6.89}, "notes_on_the_results": {"doubts": ["At 250 °C its product mostly falls back.", "Its reaction energy is that of a lower form of the product, to which no way was calculated."]}}], "notes_on_the_results": {"doubts": ["The bound molecule has a bond far longer than in the gas (Mo–C, by 55%), so it's only loosely called whole. Its binding, and the barriers that count from it, are those of a molecule that has already opened or partly come apart."]}}}, "inhibitor_on_the_clean_surfaces": {"W(110)": {"cell": "1.13 nm², 64 atoms before the gas, 3×3 k-points and 510 eV", "whole_molecule": {"held_by": "10 bonds between its C and the face's W and 1 bond between its N and the face's W", "shortest_distances_Å": {"its C to the face's W": 2.19, "its N to the face's W": 2.28}, "its_most_stretched_bond": "C–C, by 6%", "bader_charge_of_the_bound_molecule_e": -1.12, "binding_energy_eV": {"r²SCAN+rVV10": -3.68, "rev-vdW-DF2": -3.2, "optB88-vdW": -2.91, "spread": "0.77 eV (21%)"}, "vibrations": "calculated", "desorption": {"log10_prefactor_per_second_at_250_C": 19.5, "log10_rate_constant_per_second": {"r²SCAN+rVV10": [-24.6, -16.1, -10.4], "rev-vdW-DF2": [-18.8, -11.5, -6.5], "optB88-vdW": [-15.3, -8.7, -4.2], "spread": [9.3, 7.4, 6.2]}}}, "fastest_reaction_by_r²SCAN+rVV10_at_250_C": {"equation": "aniline → NHPh* + H*, by N–H scission", "doubts": ["Some of these results are doubtful; see the notes after them."], "sort": "scission of its N–H bond", "lengths_at_its_top_Å": {"N–H, parting": 1.38}, "bader_charge_of_the_gas's_atoms_at_its_end_e": -1.82, "vibrations": "calculated", "log10_prefactor_per_second_at_250_C": 13.5, "notes_on_the_results": {"doubts": ["By r²SCAN+rVV10 at 250 °C its H could return within a second, so its rate holds only if that H is carried off.", "Its reaction energy is that of a lower form of the product, to which no way was calculated."]}}, "other_reactions": [{"equation": "aniline → C₆H₆N* + H*, by C–H scission"}]}, "Si₃N₄": {"cell": "1.16 nm², 105 atoms before the gas, 1×1 k-points and 510 eV", "whole_molecule": {"held_by": "1 hydrogen bond between its H and the face's N", "shortest_distances_Å": {"its H to the face's N": 2.11}, "bader_charge_of_the_bound_molecule_e": -0.02, "binding_energy_eV": {"r²SCAN+rVV10": -0.89, "rev-vdW-DF2": -0.82, "optB88-vdW": -0.97, "HSE06-D3(BJ)": -0.98, "ωB97M-V": -0.91, "spread": "0.16 eV (18%)"}, "vibrations": "calculated", "desorption": {"log10_prefactor_per_second_at_250_C": 17.1, "log10_rate_constant_per_second": {"r²SCAN+rVV10": [7.8, 9.6, 10.8], "rev-vdW-DF2": [8.7, 10.3, 11.4], "optB88-vdW": [6.8, 8.8, 10.1], "HSE06-D3(BJ)": [6.8, 8.8, 10.1], "ωB97M-V": [7.6, 9.4, 10.7], "spread": [1.9, 1.5, 1.3]}}}, "fastest_reaction_by_r²SCAN+rVV10_at_250_C": {"equation": "aniline → NHPh* + H*, by N–H scission, opening one of the face's Si–N bonds", "sort": "scission of its N–H bond", "lengths_at_its_top_Å": {"N–H, parting": 1.36, "N–Si, parting": 1.89, "H–N, forming": 1.26, "N–Si, forming": 2.05}, "bader_charge_of_the_gas's_atoms_at_its_end_e": -0.46, "vibrations": "calculated", "log10_prefactor_per_second_at_250_C": 11.9}, "other_reactions": [{"equation": "NH₂* + aniline → NHPh* + NH₃", "r²SCAN+rVV10": {"reaction_energy_with_the_by_product_in_the_gas_eV": -0.27}}]}}, "inhibitor_layers": {"W(110)": {"form": "a layer of C₆H₆N from aniline, held by N–W and C–W bonds (aniline → C₆H₆N* + ½ H₂)", "molecules_in_the_cell": 4, "molecules_per_nm2": 2.7, "height_Å": 3.5, "bonds_to_the_face": {"N–W": {"for_each_molecule": 2.0, "mean_Å": 2.21}, "C–W": {"for_each_molecule": 6.0, "mean_Å": 2.4}}, "share_of_the_face_hidden_from_above": 0.9, "widest_opening_from_above_Å": 1.9, "widest_opening_with_one_missing_Å": 4.2, "energy_of_adding_the_first_eV": {"r²SCAN+rVV10": -3.16, "rev-vdW-DF2": -2.84, "optB88-vdW": -2.62, "spread": "0.54 eV (17%)"}, "loss_by_H₂": {"equation": "C₆H₆N* + H₂ → aniline + H*", "doubts": ["Some of these results are doubtful; see the notes after them."], "note": "In r²SCAN+rVV10 its top is crossed far faster than this, and the rate is set by the escape of what leaves.", "reaction_energy_with_the_by_product_in_the_gas_eV": {"rev-vdW-DF2": 1.9, "optB88-vdW": 1.74}, "vibrations": "calculated", "notes_on_the_results": {"doubts": ["Its path passes through a minimum at -1.43 eV in r²SCAN+rVV10, and its rate includes the wait there, with another state's vibrations standing in for that minimum's.", "The layer is crowded, in that its weakest molecule gains 1.6 eV less than a lone one in r²SCAN+rVV10. Any one molecule's loss can relieve that, so a fast loss may only thin the layer."]}}}, "Si₃N₄": {"no_layer": "No layer was built, since by r²SCAN+rVV10 the whole molecule leaves within a second even at 100 °C, and no reaction that was found would leave a lasting product within an hour at 1 kPa and up to 400 °C."}}, "precursor_on_a_full_layer": {"W(110)": {"cell": "1.48 nm², with 136 atoms in the slab and its layer, 2×2 k-points and a cutoff of 540 eV", "not_searched": ["No attack on the inhibitor was searched, since none of the usual sorts suits it and this precursor."], "whole_molecule": {"held_by": "no bond or hydrogen bond, going by distances", "shortest_distances_Å": {"its O to an inhibitor's H": 2.45}, "height_of_its_Mo_above_the_undisturbed_layer's_highest_heavy_atom_Å": 1.5, "bader_charge_of_the_bound_molecule_e": -0.09, "binding_energy_eV": {"r²SCAN+rVV10": -0.77, "rev-vdW-DF2": -0.65, "optB88-vdW": -0.88, "spread": "0.23 eV (30%)"}, "vibrations": "estimated", "desorption": {"log10_prefactor_per_second_at_250_C": 17.9, "log10_rate_constant_per_second": {"r²SCAN+rVV10": [10.1, 11.6, 12.6], "rev-vdW-DF2": [11.5, 12.7, "at once"], "optB88-vdW": [8.8, 10.6, 11.7], "spread": [2.7, 2.1, null]}}}}}, "precursor_on_a_layer_with_one_molecule_missing": {"W(110)": {"cell": "1.48 nm², with 123 atoms in the slab and its layer, 2×2 k-points and a cutoff of 540 eV", "not_searched": ["No further reaction was searched, since in the learned potential the precursor reacts freely with the face itself."], "whole_molecule": {"held_by": "bonding of its C to the face's W", "shortest_distances_Å": {"its C to the face's W": 2.23}, "height_of_its_Mo_above_the_undisturbed_layer's_highest_heavy_atom_Å": 2.1, "bader_charge_of_the_bound_molecule_e": -1.11, "binding_energy_eV": {"r²SCAN+rVV10": -1.41, "rev-vdW-DF2": -1.09, "optB88-vdW": -1.14, "spread": "0.32 eV (23%)"}, "vibrations": "estimated", "desorption": {"log10_prefactor_per_second_at_250_C": 19.5, "log10_rate_constant_per_second": {"r²SCAN+rVV10": [2.4, 5.7, 7.9], "rev-vdW-DF2": [6.2, 8.8, 10.5], "optB88-vdW": [5.5, 8.2, 10.0], "spread": [3.8, 3.1, 2.6]}}}, "fastest_reaction_by_r²SCAN+rVV10_at_250_C": {"equation": "Mo(cht)(CO)₃ → C₁₀H₇MoO₃* + H*, by C–H scission", "sort": "scission of one of its C–H bonds", "lengths_at_its_top_Å": {"C–H, parting": 1.6}, "reaction_energy_eV": {"r²SCAN+rVV10": -2.08, "rev-vdW-DF2": -1.63, "optB88-vdW": -1.62, "spread": "0.46 eV (22%)"}, "vibrations": "estimated", "log10_prefactor_per_second_at_250_C": 12.8}}}, "comparison": {"about": "These are calculated steps on ideal slabs, and no forecast of whether or where a film grows, even where the methods agree. A rule that we built on such steps called 22 of 50 published cases of selective deposition rightly (44%), where always saying “no selectivity” gets 25. What follows comes from the same states as the rates above. The precursor's uptake is how often an empty site gains it for at least a second. Where the bound molecule stays that long, every collision is assumed to count, less any that a calculated saddle before that state turns back. Otherwise it's the collisions times the chance of its likeliest reaction that leaves its central atom there. It has a range where a product can fall back or carry that atom off, or where the whole molecule, if it ignored its neighbours, would fill most sites but leaves within a second, as the further step that uses that state up takes a second or no time. Where r²SCAN+rVV10 has a by-product leave within that second, its calculated exit is the further step, and gives no range. By our own criterion the inhibitor stays where a lone molecule takes the layer's form within 100 s at 100 Pa, and then can't return to the gas within a second. A form that loses an H to a metal, or an acidic one to a bare metallic nitride's N or a metal's adsorbed O (whose hop to the metal is assumed), stays instead unless it's over 0.2 eV uphill in free energy, with that H adsorbed or gone as H₂ at 0.1 Pa, and always where we lack the H's energy. The layer is then taken to be complete, unless heat removes one of its molecules, or takes one over the top of a scission on a metal (other than a β hydrogen's), within a second, which may only thin it, and the precursor then has no rate. Nor has it where a form that wouldn't last crosses such a top, or loses one of two fragments other than H, sooner than it returns to the gas. Otherwise, where no form stays the surface is taken to be clean, though a few molecules may still break there, and where only another form does, whose layer wasn't calculated, the precursor has no rate. A layer is full by our own cut-off on what a further molecule gains, and a missing molecule's site is as it was before the inhibitor came. Further bonds, cross-links and reactions of a molecule's leftover ligands are left out, and only a few sorts of loss were searched. A form that has given off a by-product is assumed not to return, though on a hydroxylated oxide it might, by taking a neighbouring OH's proton.", "the_inhibitor's_fate": {"W(110)": {"note": "These leave out its decomposition, which has no calculated rate.", "r²SCAN+rVV10": ["stays unless it decomposes", "stays unless it decomposes", "stays unless it decomposes"], "rev-vdW-DF2": ["stays unless it decomposes", "stays unless it decomposes", "stays unless it decomposes"], "optB88-vdW": ["stays unless it decomposes", "stays unless it decomposes", "stays unless it decomposes"]}, "Si₃N₄": {"r²SCAN+rVV10": ["reacts too slowly to stay", "reacts too slowly to stay", "reacts too slowly to stay"], "rev-vdW-DF2": ["reacts too slowly to stay", "reacts too slowly to stay", "reacts too slowly to stay"], "optB88-vdW": ["reacts too slowly to stay", "reacts too slowly to stay", "reacts too slowly to stay"], "HSE06-D3(BJ)": ["reacts too slowly to stay", "reacts too slowly to stay", "reacts too slowly to stay"], "ωB97M-V": ["reacts too slowly to stay", "reacts too slowly to stay", "reacts too slowly to stay"]}}, "log10_of_the_precursor's_uptake_on_W(110)_over_that_on_Si₃N₄": {"without the inhibitor": {"r²SCAN+rVV10": ["6.9 to 13.5", "6.8 to 12.0", "6.7 to 11.0"], "rev-vdW-DF2": ["7.5 to 15.4", "7.3 to 13.5", "7.2 to 12.2"], "optB88-vdW": ["4.8 to 12.3", "5.1 to 11.0", "5.3 to 10.1"], "spread": [3.1, 2.5, 2.1]}}, "at_250_C": {"the inhibitor": "By r²SCAN+rVV10, on W(110) the inhibitor stays unless it decomposes, and on Si₃N₄ it reacts too slowly to stay. On W(110) no rate is given for the layer's loss by heat.", "without the inhibitor": "By r²SCAN+rVV10, on W(110) the precursor binds by 6.6 eV and stays, and is assumed to be taken up at every collision, which is an upper limit, as any barrier on its way in is left out. On W(110) its bound state already has a bond far longer than in the gas, and so is partly reacted. On Si₃N₄ the precursor is taken up by reacting (Mo(cht)(CO)₃ → Mo(cht)(CO)₂* + CO), at about 10^-8 s⁻¹, or at very roughly 10^-3 s⁻¹ if the product of another path (N–H* + Mo(cht)(CO)₃ → N–Mo(CO)₃(cht·H)*), which can fall back, is used up at once. Its calculated uptake is at least tenfold faster on W(110) by all 3 methods."}}, "run_times": {"about": "Measured hours of all the calculations that this pair draws on, most of which other records share. A card is a GPU.", "programs": ["dft", "dft", "PET-MAD-S 1.6.0", "simple-dftd3 1.7"], "r²SCAN+rVV10": {"core_hours": 1516.32, "card_hours": 0.48}, "rev-vdW-DF2": {"core_hours": 132.86}, "optB88-vdW": {"core_hours": 217.18}, "HSE06-D3(BJ)": {"core_hours": 2.12, "card_hours": 0.1}, "ωB97M-V": {"core_hours": 11.55, "card_hours": 0.19}, "searches, and other runs": {"core_hours": 464.44, "card_hours": 0.3}}}